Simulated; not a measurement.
{"material": "amorphous Co₈₉P₆B₅", "nominal_atomic_percent": {"B": 5.0, "Co": 89.0, "P": 6.0}, "how_its_cells_were_made": "The learned potential PET-OMat-S 1.0 cooled 4 melts of about 100 atoms (starting temperature 2400 to 2700 K) at 70 to 210 K/ps, with its pressure corrected to DFT's, to 45% of their starting temperature, and then to 300 K in a few ps. VASP, in r²SCAN at one k-point, with collinear spin from a ferromagnetic start, then relaxed each glass's atoms and volume at 0 K. So fast a quench leaves more disorder than a real glass has, and the composition may really crystallise or unmix.", "cell": "Number 4 of 4. One cell's values scatter about the glass's.", "atoms_in_the_cell": {"B": 5, "Co": 89, "P": 6}, "structure": {"method": "A learned potential's quench, relaxed in r²SCAN by VASP.", "cubic_cell_side_angstrom": 10.233, "positions_angstrom": {"B": [[1.19, 8.65, 7.94], [2.58, 7.51, 2.46], [7.43, 6.13, 4.71], [1.29, 5.19, 5.36], [1.21, 1.92, 1.19]], "Co": [[10.12, 6.76, 7.82], [9.03, 9.88, 4.6], [2.65, 3.94, 1.05], [2.88, 9.61, 8.91], [9.94, 4.44, 6.43], [3.12, 3.6, 8.73], [9.77, 6.63, 5.41], [10.22, 8.39, 9.65], [4.25, 2.6, 4.77], [7.17, 9.08, 3.54], [1.04, 10.23, 0.68], [0.72, 3.38, 2.32], [1.6, 7.34, 6.27], [4.78, 3.92, 6.78], [8.53, 2.61, 9.36], [8.94, 1.22, 7.51], [7.34, 10.01, 6.59], [4.84, 9.8, 7.43], [7.01, 7.52, 1.66], [9.25, 4.53, 1.03], [0.48, 1.06, 5.99], [0.63, 8.4, 2.35], [2.25, 3.37, 6.12], [2.11, 7.14, 8.68], [7.85, 1.07, 2.87], [5.45, 5.39, 1.74], [7.7, 8.66, 9.92], [4.52, 7.86, 1.64], [5.67, 6.28, 6.06], [7.71, 5.58, 2.72], [8.54, 1.86, 5.26], [8.23, 6.41, 9.48], [2.19, 8.17, 0.62], [5.56, 1.64, 6.85], [9.97, 5.24, 3.5], [9.32, 6.92, 1.24], [6.82, 3.38, 2.47], [5.35, 1.45, 2.64], [5.85, 6.73, 10.0], [0.3, 3.06, 4.72], [7.71, 3.3, 7.12], [3.33, 6.06, 0.36], [6.46, 9.89, 1.44], [2.57, 9.66, 2.86], [9.28, 4.58, 8.63], [6.08, 2.9, 8.83], [4.04, 0.23, 5.17], [2.35, 4.12, 3.82], [8.93, 9.5, 1.69], [1.33, 5.84, 1.84], [1.74, 5.12, 7.57], [3.88, 0.16, 0.99], [9.89, 9.09, 6.7], [2.85, 1.86, 2.36], [4.73, 2.75, 0.71], [6.92, 0.6, 8.73], [2.42, 1.65, 9.84], [2.17, 1.36, 4.52], [5.56, 8.71, 5.46], [4.15, 5.84, 8.03], [3.66, 5.93, 3.06], [4.92, 9.5, 3.21], [6.2, 7.77, 7.82], [3.36, 5.64, 5.59], [3.12, 1.53, 7.24], [9.08, 0.3, 9.72], [8.11, 4.26, 4.78], [1.52, 6.69, 4.01], [2.28, 9.66, 6.49], [5.8, 7.1, 3.71], [6.94, 1.79, 0.64], [3.83, 7.8, 6.82], [8.95, 7.56, 3.47], [4.58, 1.21, 9.13], [5.66, 4.74, 4.23], [5.41, 9.31, 9.75], [7.73, 7.91, 5.61], [0.98, 9.08, 4.59], [6.47, 5.16, 8.21], [3.47, 8.01, 4.44], [9.4, 1.81, 1.16], [0.67, 5.82, 9.89], [8.03, 5.85, 6.79], [0.71, 3.42, 10.02], [0.35, 0.83, 3.04], [7.08, 4.42, 0.25], [0.82, 0.41, 8.41], [0.74, 2.68, 7.85], [6.33, 0.78, 4.72]], "P": [[6.42, 2.96, 5.3], [8.93, 3.04, 3.09], [4.85, 4.62, 9.79], [4.33, 3.63, 2.77], [8.34, 8.11, 7.85], [4.06, 7.77, 9.28]]}}, "density": {"method": "The volume that VASP's r²SCAN gave after the learned potential's quench.", "known_error": "Against 31 measured amorphous metals it was 3% high on average, and its root-mean-square error in a change was 9%.", "g_per_cm3": 8.5}}